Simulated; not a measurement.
{"formula": "Ca3RhO6", "space_group": "R-3", "property": "band gap and magnetic moments under pressure", "method": {"name": "r²SCAN, from cells of slightly less and more volume with the shape and atoms relaxed, at 0 K", "program": "dft", "known_error": "In our tests of r²SCAN on nine mostly stiff crystals without moments, the gap's dE/d ln V was on average 1.0 eV from the measured one and its dE/dP 7 meV per GPa, though a soft crystal's error per GPa can be many times that, and those tests say nothing of a magnet's slopes."}, "notes": ["The remaining notes are on the crystal's structure and ground state.", "r²SCAN can choose the wrong magnetic order, or give one to a crystal that really has none."], "caution": "Some of these results are doubtful; see the notes after them.", "values": {"gap_slope_with_pressure_meV_per_GPa": 11.0, "gap_slope_with_log_volume_eV": -1.24, "least_direct_gap_slope_with_log_volume_eV": -0.44, "log_moment_slope_with_log_volume": 0.12, "hydrostatic_bulk_modulus_GPa": 113}, "structure": {"cell": {"a": 9.345, "c": 10.866}, "sites": [["Ca", "18f", 0.0431, 0.2699, 0.2023], ["Rh", "3a", 0, 0, 0], ["Rh", "3b", 0, 0, 0.5], ["O", "18f", 0.0265, 0.1857, 0.4029], ["O", "18f", 0.0275, 0.1793, 0.896]], "relaxed_in": "r²SCAN", "starting_structure": "a calculated one from the Alexandria database"}, "ground_state": {"method": "r²SCAN", "program": "dft", "energy_above_hull_meV_per_atom": 35, "band_gap_eV": 0.78, "magnetic_order": "ferrimagnetic"}, "notes_on_the_results": {"notes": ["With 2% less and more volume (steps of 0.02 in ln V), and the shape and atoms relaxed, in the same magnetic order, the pressure changes by +2.35 and −2.16 GPa, which is a bulk modulus of 113 GPa. Each 1% of volume changes a by 0.28% and c by 0.43%.", "The r²SCAN gap changes by +23 meV when squeezed and by −27 meV when stretched, so dE/d ln V is −1.24 eV and dE/dP is 11.0 meV per GPa.", "The least direct gap changes by +7 meV when squeezed and by −10 meV when stretched, so its dE/d ln V is −0.44 eV and its dE/dP is 3.9 meV per GPa.", "The integral of the spin density's size, which is 0.30 μB per atom, changes by −0.25% when squeezed and by +0.24% when stretched, so d ln m/d ln V is 0.12.", "A slope of under 1 eV in the volume is within the method's error, so even its sign is unsure.", "The remaining notes are on the crystal's structure and ground state.", "Without a U, the gap in r²SCAN of a compound with moments on an open d shell can be several times too narrow.", "The ground state leaves out spin–orbit coupling, which is strong on Rh, and can change or remove the moments, and with them the order and any gap."]}, "run_times": {"this_property": ["r²SCAN relaxation in a fixed cell, 5 runs (20 atoms, 128 k-points, spin-polarised): from 12 s (2 steps) to 20 s (4 steps) on 16 vCPUs (AMD EPYC), summing to 79 s.", "r²SCAN single point with band energies, 3 runs (20 atoms, 128 k-points, bands at 41 k-points, spin-polarised): 17 to 20 s each on 16 vCPUs (AMD EPYC), summing to 54 s.", "Together these used 35 vCPU-minutes."]}}